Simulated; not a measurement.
{"material": "amorphous SiO₂/largely crystalline HfO₂ with an oxide layer of 50% La and 50% U", "family": "dipole layers between amorphous silica and largely crystalline hafnia", "design": {"dopant": "U", "codopant": "La", "share": 50}, "added_cations_1e14_per_cm2": {"La": 3.63, "U": 3.63}, "method": "Learned potentials made this structure. NEP89 quenched the two films, and PET-MAD relaxed them, and then, with every mass set to 25 u, melted the middle of the stack at 5000 K, held it at 3200 K for 4.5 ps, cooled it to 1400 K in 9 ps and then to 100 K, and relaxed it. r²SCAN at 500 eV (PAW, Γ point, dipole correction) then relaxed it for up to 12 steps, towards 0.12 eV/Å. Atoms tagged 0 stayed where the potentials put them, and those tagged 2 moved as one body. The undoped stacks' and crystalline oxides' values were calculated beforehand in the DFT code, with the same PAW files. A threshold shift is the vacuum step of a blank, which is the same stack with a layer of HfO₂, less this stack's.", "check_against_measurements": "This method missed its check: for six elements, differences between mean shifts were 0.32 V off, where 0.25 was allowed and predicting no change gives 0.44. That supports a large change's direction, and not its size. The other quantities are unchecked. No measured shift was compared for U.", "limits": "There is no silicon channel, gate metal or fixed charge, and the layer was put at the interface by hand. The potentials have no explicit long-range electrostatics. PET-MAD's energies favour large dipoles more than r²SCAN's do, so it probably exaggerates differences between layers. The slab's free faces can set its gap. The melt's height is fixed by an assumed volume for each oxide, which the added thickness mostly repeats.", "note": "This is one small glass. Its step scatters from glass to glass by 0.6 to 1.2 V, depending on the layer, so only the mean of many is a prediction. A state's shares are as the DFT code divides it among the atoms, and another division would give other shares.", "zero_of_the_shifts": "The blank only adds HfO₂ to HfO₂, which should shift nothing, yet its vacuum step lies 0.26 ± 0.05 V from that of the stack with no layer, for an unknown cause. So the zero of these shifts is unsure by about that much, and those from the blank were mostly more negative than the measured ones.", "threshold_shift_of_all_cells_V": {"mean": -0.339, "standard_error": 0.064, "cells": 125, "mean_from_the_stack_with_no_layer": -0.081}, "r2SCAN": {"vacuum_step_hafnia_less_silica_eV": -1.192, "slab_gap_eV": 2.237, "highest_filled_state_shares": {"O": 0.95, "Si": 0.0, "Hf": 0.05, "U": 0.0, "La": 0.0}, "lowest_empty_state_shares": {"O": 0.1, "Si": 0.0, "Hf": 0.0, "U": 0.9, "La": 0.0}, "threshold_shift_V": -0.735, "largest_force_left_eV_per_angstrom": 0.102, "dopants": {"La": {"effective_coordination_number": 6.59, "oxygen_bond_angstrom": 2.507, "share_of_its_oxygens_on_Si": 0.11, "share_of_its_oxygens_on_Hf": 0.67}, "U": {"effective_coordination_number": 4.3, "oxygen_bond_angstrom": 1.999, "share_of_its_oxygens_on_Si": 0.11, "share_of_its_oxygens_on_Hf": 0.56}}, "Si_O_Si_bridges": 45, "oxygens_on_one_Si": 6, "O_O_bonds": 0}, "structure_from_the_learned_potentials": {"cell_angstrom": [10.5, 10.5, 30.0], "elements": "O O O O Si O O Si Si Si O O Si O O O O Si Si O O O O O Si Si O Si O O O O O Si Si Si O Si Si Si Si O O O O O O Si O O O O O O O O O O Si Si Si O O Si O O Si O O O Si O O O O O Hf O O Hf O O O O Hf O O O O O O O Hf O Hf O Hf O O Hf O O Hf Hf Hf Hf O Hf Hf O O Hf O O Hf O O O O O O Hf Hf O Hf O O O O O Hf Hf Hf O O Hf O Hf O O Hf O O O O O U O O U O O La O U O La O O O La U O La O O O O O O", "tags": "10110100000110001001000101100101011111111000110110010101111011101001000121111222212212211111221112221112111221121212212121112112121222221221122211111111111111111111111111", "positions_angstrom": [[3.422, 5.165, 12.494], [8.428, 9.501, 7.366], [1.265, 2.497, 9.543], [8.638, 5.219, 12.768], [6.46, 1.243, 5.89], [7.716, 3.707, 14.548], [7.334, 5.438, 5.607], [0.918, 10.482, 6.404], [5.293, 10.36, 8.134], [8.407, 6.592, 6.065], [3.147, 2.494, 5.973], [8.377, 7.516, 11.699], [6.988, 8.247, 11.228], [2.041, 4.934, 5.943], [6.105, 4.55, 7.856], [6.341, 0.931, 7.482], [5.292, 0.119, 9.705], [0.314, 2.493, 8.217], [7.405, 8.448, 8.062], [1.818, 9.758, 10.164], [0.814, 1.424, 7.126], [8.409, 8.034, 5.235], [5.873, 8.886, 7.673], [4.767, 5.218, 10.057], [0.693, 5.272, 6.811], [5.131, 10.352, 12.557], [5.46, 1.345, 11.953], [3.574, 0.929, 6.018], [9.287, 2.164, 8.61], [5.304, 2.75, 9.656], [3.861, 0.274, 7.494], [3.787, 9.822, 11.839], [2.281, 0.068, 5.506], [0.555, 9.418, 9.218], [1.934, 5.262, 11.93], [8.69, 5.966, 11.282], [10.373, 2.104, 14.745], [0.676, 6.424, 9.581], [9.075, 1.298, 9.972], [7.223, 4.897, 13.616], [2.192, 10.085, 11.73], [7.872, 6.982, 7.557], [10.147, 10.115, 5.455], [5.003, 0.852, 5.22], [6.484, 9.472, 12.151], [0.116, 7.926, 9.618], [0.218, 3.897, 7.476], [5.912, 1.458, 10.408], [1.243, 3.757, 11.918], [9.927, 5.966, 6.04], [1.153, 6.205, 8.038], [5.78, 7.155, 11.425], [7.592, 0.254, 5.229], [1.456, 9.204, 12.872], [3.555, 4.084, 7.983], [7.518, 1.319, 10.318], [4.873, 10.372, 14.134], [5.99, 4.664, 12.482], [0.968, 2.348, 11.159], [6.264, 4.364, 6.225], [5.916, 5.577, 11.102], [9.805, 10.374, 9.66], [9.93, 5.623, 10.313], [4.898, 4.13, 8.897], [9.874, 1.985, 11.223], [6.743, 2.852, 5.775], [3.355, 4.049, 6.358], [1.947, 5.978, 10.467], [0.94, 9.397, 7.608], [4.732, 4.597, 5.669], [8.635, 9.6, 5.757], [7.346, 8.574, 9.676], [4.622, 9.519, 22.965], [8.609, 9.581, 18.904], [2.144, 0.568, 15.442], [3.104, 2.574, 19.145], [10.188, 4.359, 18.53], [7.391, 0.772, 24.725], [2.093, 9.517, 22.759], [0.851, 2.519, 24.347], [7.391, 7.775, 24.736], [0.986, 7.737, 19.956], [7.391, 4.268, 24.731], [4.948, 4.273, 24.773], [3.934, 10.096, 15.844], [4.947, 7.767, 24.776], [4.626, 2.521, 22.96], [8.665, 4.261, 21.211], [8.298, 0.814, 20.951], [6.329, 4.634, 20.349], [3.268, 4.222, 21.193], [5.764, 9.959, 19.58], [6.096, 2.52, 24.353], [9.869, 9.518, 22.968], [4.592, 4.004, 19.619], [6.498, 7.479, 19.908], [7.353, 2.771, 20.693], [4.949, 0.772, 24.776], [7.342, 6.028, 22.776], [6.094, 9.519, 24.357], [3.262, 7.775, 21.143], [1.801, 3.208, 16.545], [9.58, 0.914, 19.182], [0.846, 6.02, 24.349], [1.72, 2.496, 20.567], [1.976, 9.433, 20.628], [1.067, 5.618, 17.826], [3.508, 7.769, 23.244], [6.09, 6.02, 24.357], [8.346, 2.696, 18.999], [0.939, 6.134, 12.887], [8.755, 7.771, 23.258], [0.865, 4.433, 20.398], [7.341, 9.521, 22.772], [7.815, 6.078, 20.578], [4.625, 6.021, 22.957], [10.203, 4.273, 24.778], [4.196, 6.146, 16.472], [2.144, 7.772, 24.723], [4.328, 3.936, 15.11], [9.871, 6.023, 22.964], [2.088, 6.06, 20.566], [7.404, 9.308, 20.495], [3.192, 0.755, 21.075], [3.511, 4.27, 23.241], [9.321, 4.114, 16.738], [3.113, 9.57, 19.001], [2.098, 2.522, 22.759], [5.562, 2.178, 20.041], [2.144, 4.266, 24.716], [4.283, 0.768, 19.202], [3.513, 0.77, 23.242], [8.759, 4.272, 23.256], [10.204, 0.771, 24.776], [9.874, 2.523, 22.964], [0.849, 9.517, 24.349], [3.505, 5.744, 19.13], [8.761, 0.771, 23.253], [2.144, 0.767, 24.713], [0.64, 0.566, 20.561], [4.452, 5.638, 14.139], [2.095, 6.026, 22.763], [10.202, 7.768, 24.78], [7.346, 2.525, 22.77], [8.067, 7.819, 16.849], [5.544, 8.961, 16.626], [7.613, 9.518, 16.276], [6.99, 0.652, 15.662], [9.037, 5.955, 19.014], [0.362, 0.96, 16.199], [4.416, 0.904, 17.229], [1.846, 1.191, 11.863], [7.19, 2.932, 16.663], [8.668, 7.82, 21.202], [1.715, 7.6, 14.396], [9.547, 9.653, 15.65], [10.373, 7.783, 17.8], [2.193, 5.498, 15.031], [7.403, 5.374, 10.471], [6.45, 6.059, 14.427], [4.675, 7.797, 18.53], [3.119, 4.565, 16.721], [3.574, 7.527, 13.862], [10.362, 4.474, 14.721], [5.117, 3.885, 17.708], [9.005, 1.205, 17.144], [0.426, 2.452, 18.898], [2.548, 8.549, 16.11], [0.562, 10.342, 17.852], [0.085, 7.134, 15.31]]}, "structure_after_r2SCAN": {"cell_angstrom": [10.5, 10.5, 30.0], "elements": "O O O O Si O O Si Si Si O O Si O O O O Si Si O O O O O Si Si O Si O O O O O Si Si Si O Si Si Si Si O O O O O O Si O O O O O O O O O O Si Si Si O O Si O O Si O O O Si O O O O O Hf O O Hf O O O O Hf O O O O O O O Hf O Hf O Hf O O Hf O O Hf Hf Hf Hf O Hf Hf O O Hf O O Hf O O O O O O Hf Hf O Hf O O O O O Hf Hf Hf O O Hf O Hf O O Hf O O O O O U O O U O O La O U O La O O O La U O La O O O O O O", "tags": "10110100000110001001000101100101011111111000110110010101111011101001000121111222212212211111221112221112111221121212212121112112121222221221122211111111111111111111111111", "positions_angstrom": [[3.544, 5.277, 12.45], [8.428, 9.501, 7.366], [1.287, 2.529, 9.526], [8.752, 5.252, 12.711], [6.46, 1.243, 5.89], [7.888, 3.841, 14.569], [7.334, 5.438, 5.607], [0.918, 10.482, 6.404], [5.293, 10.36, 8.134], [8.407, 6.592, 6.065], [3.147, 2.494, 5.973], [8.431, 7.546, 11.68], [7.033, 8.264, 11.22], [2.041, 4.934, 5.943], [6.105, 4.55, 7.856], [6.341, 0.931, 7.482], [5.311, 0.133, 9.704], [0.314, 2.493, 8.217], [7.405, 8.448, 8.062], [1.934, 9.824, 10.112], [0.814, 1.424, 7.126], [8.409, 8.034, 5.235], [5.873, 8.886, 7.673], [4.82, 5.22, 10.058], [0.693, 5.272, 6.811], [5.232, 10.409, 12.572], [5.534, 1.395, 11.953], [3.574, 0.929, 6.018], [9.287, 2.164, 8.61], [5.319, 2.75, 9.646], [3.861, 0.274, 7.494], [3.858, 9.905, 11.891], [2.281, 0.068, 5.506], [0.629, 9.454, 9.23], [2.053, 5.313, 11.889], [8.751, 6.005, 11.24], [10.616, 2.111, 14.653], [0.741, 6.455, 9.579], [9.115, 1.318, 9.989], [7.357, 4.98, 13.596], [2.278, 10.15, 11.683], [7.872, 6.982, 7.557], [10.147, 10.115, 5.455], [5.003, 0.852, 5.22], [6.543, 9.503, 12.12], [0.226, 7.966, 9.672], [0.218, 3.897, 7.476], [5.951, 1.468, 10.396], [1.354, 3.806, 11.899], [9.927, 5.966, 6.04], [1.153, 6.205, 8.038], [5.828, 7.166, 11.425], [7.592, 0.254, 5.229], [1.512, 9.216, 12.767], [3.555, 4.084, 7.983], [7.556, 1.307, 10.32], [5.086, 10.423, 14.158], [6.104, 4.703, 12.486], [1.016, 2.399, 11.143], [6.264, 4.364, 6.225], [5.981, 5.588, 11.09], [9.885, 10.408, 9.693], [9.994, 5.652, 10.284], [4.898, 4.13, 8.897], [9.917, 2.052, 11.219], [6.743, 2.852, 5.775], [3.355, 4.049, 6.358], [2.036, 5.997, 10.42], [0.94, 9.397, 7.608], [4.732, 4.597, 5.669], [8.635, 9.6, 5.757], [7.378, 8.588, 9.669], [5.135, 9.612, 22.874], [9.068, 9.684, 18.822], [2.428, 0.568, 15.262], [3.58, 2.667, 19.046], [10.593, 4.418, 18.483], [7.904, 0.865, 24.634], [2.606, 9.61, 22.668], [1.364, 2.612, 24.256], [7.904, 7.868, 24.645], [1.489, 7.826, 19.872], [7.903, 4.361, 24.64], [5.46, 4.366, 24.682], [4.161, 10.062, 15.844], [5.46, 7.86, 24.685], [5.139, 2.614, 22.869], [9.155, 4.356, 21.119], [8.789, 0.909, 20.878], [6.801, 4.723, 20.274], [3.764, 4.302, 21.101], [6.283, 10.058, 19.398], [6.609, 2.613, 24.262], [10.382, 9.611, 22.877], [5.074, 4.089, 19.504], [6.969, 7.584, 19.893], [7.828, 2.874, 20.614], [5.462, 0.864, 24.685], [7.855, 6.121, 22.685], [6.607, 9.612, 24.266], [3.775, 7.864, 21.042], [2.049, 3.29, 16.404], [10.087, 1.005, 19.148], [1.358, 6.113, 24.258], [2.224, 2.605, 20.491], [2.473, 9.514, 20.542], [1.51, 5.648, 17.737], [4.021, 7.862, 23.154], [6.603, 6.113, 24.266], [8.865, 2.822, 18.955], [1.057, 6.193, 12.842], [9.268, 7.864, 23.167], [1.341, 4.533, 20.33], [7.853, 9.614, 22.681], [8.298, 6.176, 20.513], [5.138, 6.114, 22.866], [10.716, 4.366, 24.687], [4.4, 6.281, 16.381], [2.657, 7.866, 24.632], [4.489, 4.075, 15.038], [10.384, 6.116, 22.873], [2.556, 6.142, 20.507], [7.876, 9.401, 20.425], [3.719, 0.834, 20.963], [4.024, 4.364, 23.15], [9.689, 4.202, 16.695], [3.594, 9.631, 18.893], [2.61, 2.615, 22.668], [6.093, 2.267, 19.808], [2.657, 4.359, 24.625], [4.751, 0.846, 19.083], [4.026, 0.863, 23.151], [9.272, 4.364, 23.165], [10.717, 0.864, 24.685], [10.386, 2.616, 22.873], [1.362, 9.61, 24.258], [3.934, 5.81, 19.051], [9.274, 0.864, 23.162], [2.657, 0.86, 24.622], [1.146, 0.647, 20.513], [4.597, 5.808, 14.074], [2.608, 6.119, 22.672], [10.715, 7.861, 24.689], [7.859, 2.618, 22.679], [8.362, 7.888, 16.937], [5.818, 8.984, 16.575], [7.944, 9.597, 16.43], [7.326, 0.706, 15.792], [9.511, 6.06, 18.948], [0.716, 1.024, 16.11], [4.681, 0.954, 17.103], [1.897, 1.239, 11.832], [7.553, 3.038, 16.694], [9.164, 7.922, 21.11], [1.819, 7.697, 14.329], [9.9, 9.682, 15.717], [10.85, 7.911, 17.697], [2.421, 5.647, 14.943], [7.459, 5.416, 10.435], [6.607, 6.19, 14.351], [5.132, 7.828, 18.542], [3.371, 4.668, 16.662], [3.723, 7.726, 13.875], [10.582, 4.512, 14.624], [5.548, 4.059, 17.592], [9.442, 1.308, 17.114], [0.906, 2.549, 18.869], [2.537, 8.584, 16.112], [1.02, 10.47, 17.819], [0.248, 7.101, 15.286]]}, "run_times": ["melt and quench of 2 cells with the learned potential PET-MAD, 64 runs (170 atoms): 2,102 to 7,234 s each on 4 vCPUs (AMD EPYC, Intel Xeon).", "r²SCAN relaxation, 128 runs (170 atoms): 391 to 4,549 s each on 16 vCPUs (AMD EPYC, Intel Xeon).", "HSE06 single point, 4 runs (170 atoms): 601 to 2,364 s each on 16 vCPUs (AMD EPYC, Intel Xeon)."]}